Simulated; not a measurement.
{"material": "amorphous SiO₂/largely crystalline HfO₂ with an oxide layer of 75% Al and 25% Ge", "family": "dipole layers between amorphous silica and largely crystalline hafnia", "design": {"dopant": "Ge", "codopant": "Al", "share": 75}, "added_cations_1e14_per_cm2": {"Al": 5.44, "Ge": 1.81}, "method": "Learned potentials made this structure. NEP89 quenched the two films, and PET-MAD relaxed them, and then, with every mass set to 25 u, melted the middle of the stack at 5000 K, held it at 3200 K for 4.5 ps, cooled it to 1400 K in 9 ps and then to 100 K, and relaxed it. r²SCAN at 500 eV (PAW, Γ point, dipole correction) then relaxed it for up to 12 steps, towards 0.12 eV/Å. Atoms tagged 0 stayed where the potentials put them, and those tagged 2 moved as one body. The undoped stacks' and crystalline oxides' values were calculated beforehand in the DFT code, with the same PAW files. A threshold shift is the vacuum step of a blank, which is the same stack with a layer of HfO₂, less this stack's.", "check_against_measurements": "This method missed its check: for six elements, differences between mean shifts were 0.32 V off, where 0.25 was allowed and predicting no change gives 0.44. That supports a large change's direction, and not its size. The other quantities are unchecked. Measured with Al alone, in other stacks: +40 mV for each 10¹⁴/cm² (Suarez-Segovia et al., IEEE Electron Device Letters), and +0.12 V for 0.56 nm of its oxide (Zheng et al., IEEE Transactions on Electron Devices, 2022). No measured shift was compared for Ge.", "limits": "There is no silicon channel, gate metal or fixed charge, and the layer was put at the interface by hand. The potentials have no explicit long-range electrostatics. PET-MAD's energies favour large dipoles more than r²SCAN's do, so it probably exaggerates differences between layers. The slab's free faces can set its gap. The melt's height is fixed by an assumed volume for each oxide, which the added thickness mostly repeats.", "note": "This is one small glass. Its step scatters from glass to glass by 0.6 to 1.2 V, depending on the layer, so only the mean of many is a prediction. A state's shares are as the DFT code divides it among the atoms, and another division would give other shares.", "zero_of_the_shifts": "The blank only adds HfO₂ to HfO₂, which should shift nothing, yet its vacuum step lies 0.26 ± 0.05 V from that of the stack with no layer, for an unknown cause. So the zero of these shifts is unsure by about that much, and those from the blank were mostly more negative than the measured ones.", "threshold_shift_of_all_cells_V": {"mean": 0.224, "standard_error": 0.083, "cells": 125, "mean_from_the_stack_with_no_layer": 0.476}, "r2SCAN": {"vacuum_step_hafnia_less_silica_eV": -1.949, "slab_gap_eV": 4.214, "highest_filled_state_shares": {"Si": 0.0, "O": 0.95, "Hf": 0.03, "Al": 0.02, "Ge": 0.0}, "lowest_empty_state_shares": {"Si": 0.0, "O": 0.39, "Hf": 0.61, "Al": 0.0, "Ge": 0.0}, "threshold_shift_V": 0.17, "largest_force_left_eV_per_angstrom": 0.086, "dopants": {"Al": {"effective_coordination_number": 4.37, "oxygen_bond_angstrom": 1.807, "share_of_its_oxygens_on_Si": 0.09, "share_of_its_oxygens_on_Hf": 0.86}, "Ge": {"effective_coordination_number": 3.94, "oxygen_bond_angstrom": 1.749, "share_of_its_oxygens_on_Si": 0.38, "share_of_its_oxygens_on_Hf": 0.5}}, "Si_O_Si_bridges": 45, "oxygens_on_one_Si": 6, "O_O_bonds": 0}, "structure_from_the_learned_potentials": {"cell_angstrom": [10.5, 10.5, 29.0], "elements": "Si O O Si O O O O O O O O O O Si O O O O Si O Si O Si O O O Si O O Si O Si Si O O O O O Si O O Si Si Si Si Si O O O O O O Si Si O O O Si Si Si Si O O O O O O Si Si O O O O O Hf O O Hf Hf O O O Hf Hf O Hf O Hf O O Hf O O O O O O O O O O Hf Hf O Hf O Hf Hf Hf O O Hf O O O O O O O O Hf O O O O O O Hf O O Hf O Hf Hf O Hf O Hf Hf Hf O O O O O Al Al O O O O O O O Al Al O O O Ge Ge O Al Al", "tags": "011000001100101101111111010100100110011011101011111001101100001100000110122221121212221222111222221221211121111121112211121121211222111122212122111111111111111111111", "positions_angstrom": [[5.218, 5.362, 8.152], [0.958, 6.181, 11.92], [7.886, 3.966, 9.33], [4.324, 3.213, 6.263], [1.137, 1.319, 6.078], [6.629, 0.207, 6.281], [0.399, 10.289, 8.233], [4.559, 6.758, 7.593], [2.219, 4.615, 10.177], [4.092, 1.988, 11.981], [2.836, 3.386, 5.621], [2.194, 7.564, 6.809], [0.752, 8.092, 10.117], [7.838, 1.337, 8.398], [1.445, 3.344, 9.501], [9.433, 6.054, 10.209], [4.456, 1.588, 6.392], [9.023, 9.326, 9.936], [5.915, 6.898, 11.969], [8.384, 1.591, 12.282], [5.376, 5.507, 9.737], [4.282, 9.908, 9.562], [3.231, 0.454, 10.102], [5.597, 2.588, 11.759], [0.028, 6.51, 5.66], [9.029, 0.098, 12.337], [10.154, 7.907, 7.814], [10.415, 7.041, 11.074], [5.563, 3.87, 5.387], [4.366, 4.037, 7.685], [2.751, 1.304, 11.35], [4.326, 9.26, 6.44], [7.028, 4.199, 6.088], [9.281, 4.777, 9.22], [9.506, 7.946, 12.067], [3.38, 8.829, 8.805], [7.637, 2.713, 6.297], [4.958, 9.16, 10.815], [4.686, 2.834, 14.634], [1.472, 2.885, 6.357], [3.614, 6.072, 11.667], [7.128, 9.102, 12.048], [5.648, 8.491, 12.112], [0.607, 7.782, 6.49], [2.247, 5.223, 11.723], [0.201, 0.11, 6.611], [8.661, 9.238, 11.557], [5.545, 4.205, 12.006], [9.27, 2.519, 13.212], [6.772, 1.821, 12.613], [4.755, 8.874, 13.476], [1.792, 2.91, 7.949], [9.182, 0.542, 6.3], [5.13, 5.63, 11.336], [7.563, 2.392, 9.601], [9.522, 5.233, 7.71], [6.04, 2.342, 10.19], [1.659, 2.25, 10.66], [10.381, 8.952, 9.046], [7.81, 1.194, 6.796], [5.103, 0.162, 6.833], [3.623, 8.076, 7.379], [10.385, 3.669, 9.548], [8.591, 1.949, 10.734], [5.194, 0.178, 8.441], [0.514, 9.245, 5.776], [6.644, 5.122, 7.384], [0.252, 3.848, 5.884], [9.777, 5.136, 6.123], [4.063, 9.456, 14.827], [2.286, 4.312, 13.05], [8.309, 4.967, 5.401], [1.196, 2.126, 18.709], [5.478, 8.476, 21.789], [5.48, 5.757, 21.604], [1.982, 7.011, 23.186], [1.981, 5.758, 21.604], [5.123, 4.385, 18.129], [9.096, 6.205, 19.544], [5.476, 1.756, 23.178], [9.223, 7.902, 18.358], [3.727, 0.463, 23.542], [2.793, 10.233, 17.72], [7.228, 9.593, 22.075], [0.229, 4.348, 22.092], [1.976, 3.231, 21.796], [3.964, 8.486, 18.224], [7.225, 2.903, 23.612], [8.975, 1.756, 23.18], [8.978, 3.234, 21.799], [3.427, 2.67, 16.831], [10.2, 3.342, 14.727], [7.659, 7.333, 16.308], [7.227, 8.157, 23.608], [1.972, 0.507, 21.591], [8.982, 5.762, 21.61], [8.975, 0.509, 21.591], [1.98, 8.478, 21.788], [0.17, 4.703, 19.847], [0.226, 2.902, 23.613], [5.477, 0.505, 21.59], [5.618, 9.634, 17.987], [3.728, 4.346, 22.084], [2.194, 0.656, 19.419], [9.088, 2.594, 18.677], [5.445, 5.881, 19.545], [3.73, 8.159, 23.607], [1.999, 6.047, 19.561], [7.282, 3.422, 18.214], [0.293, 3.654, 17.861], [7.153, 7.097, 19.465], [5.331, 6.944, 17.675], [5.479, 7.009, 23.187], [3.866, 1.905, 19.386], [3.694, 4.581, 20.061], [3.834, 9.797, 19.953], [7.225, 0.461, 23.547], [3.732, 5.714, 23.559], [7.018, 1.903, 19.675], [1.115, 4.157, 15.984], [3.776, 7.113, 19.714], [3.729, 9.594, 22.071], [7.207, 4.606, 19.864], [9.056, 5.084, 17.77], [7.229, 5.714, 23.565], [1.903, 7.833, 17.934], [8.979, 8.48, 21.797], [0.252, 10.05, 19.733], [8.764, 0.741, 19.453], [5.479, 3.23, 21.793], [0.236, 5.715, 23.568], [1.975, 1.756, 23.179], [3.683, 8.428, 16.057], [5.515, 0.637, 19.384], [7.342, 8.439, 17.882], [7.287, 9.874, 19.922], [0.23, 9.596, 22.073], [0.224, 0.461, 23.548], [8.981, 7.013, 23.193], [2.934, 3.863, 14.933], [7.228, 4.348, 22.09], [0.369, 9.601, 16.995], [3.726, 2.903, 23.608], [0.233, 8.159, 23.606], [9.203, 4.989, 14.94], [9.822, 2.189, 16.324], [9.776, 0.361, 16.344], [0.316, 8.585, 18.591], [3.967, 5.392, 15.568], [0.382, 7.244, 19.892], [1.547, 2.186, 14.42], [1.931, 0.336, 12.373], [10.263, 0.074, 14.665], [6.03, 1.879, 17.373], [6.872, 4.676, 16.475], [8.288, 5.709, 16.183], [1.997, 9.186, 16.501], [2.139, 4.631, 18.177], [4.859, 0.222, 15.399], [8.492, 10.424, 17.566], [4.836, 1.869, 16.058], [1.257, 0.551, 13.962], [2.377, 9.853, 14.78], [3.544, 3.492, 18.506], [5.286, 5.458, 16.634]]}, "structure_after_r2SCAN": {"cell_angstrom": [10.5, 10.5, 29.0], "elements": "Si O O Si O O O O O O O O O O Si O O O O Si O Si O Si O O O Si O O Si O Si Si O O O O O Si O O Si Si Si Si Si O O O O O O Si Si O O O Si Si Si Si O O O O O O Si Si O O O O O Hf O O Hf Hf O O O Hf Hf O Hf O Hf O O Hf O O O O O O O O O O Hf Hf O Hf O Hf Hf Hf O O Hf O O O O O O O O Hf O O O O O O Hf O O Hf O Hf Hf O Hf O Hf Hf Hf O O O O O Al Al O O O O O O O Al Al O O O Ge Ge O Al Al", "tags": "011000001100101101111111010100100110011011101011111001101100001100000110122221121212221222111222221221211121111121112211121121211222111122212122111111111111111111111", "positions_angstrom": [[5.218, 5.362, 8.152], [1.096, 6.189, 11.854], [7.976, 3.944, 9.367], [4.324, 3.213, 6.263], [1.137, 1.319, 6.078], [6.629, 0.207, 6.281], [0.399, 10.289, 8.233], [4.559, 6.758, 7.593], [2.383, 4.573, 10.199], [4.251, 2.008, 12.004], [2.836, 3.386, 5.621], [2.194, 7.564, 6.809], [0.808, 8.098, 10.075], [7.838, 1.337, 8.398], [1.54, 3.338, 9.518], [9.487, 6.08, 10.215], [4.456, 1.588, 6.392], [9.083, 9.351, 9.962], [6.106, 6.841, 11.841], [8.662, 1.618, 12.29], [5.358, 5.446, 9.74], [4.34, 9.87, 9.539], [3.388, 0.495, 10.072], [5.803, 2.554, 11.851], [0.028, 6.51, 5.66], [9.217, 0.095, 12.389], [10.154, 7.907, 7.814], [10.513, 7.042, 11.052], [5.563, 3.87, 5.387], [4.366, 4.037, 7.685], [2.927, 1.315, 11.327], [4.326, 9.26, 6.44], [7.028, 4.199, 6.088], [9.349, 4.79, 9.235], [9.659, 7.953, 12.087], [3.38, 8.829, 8.805], [7.637, 2.713, 6.297], [5.106, 9.075, 10.702], [5.269, 2.753, 14.403], [1.472, 2.885, 6.357], [3.765, 5.914, 11.854], [7.293, 9.105, 11.985], [5.861, 8.432, 11.963], [0.607, 7.782, 6.49], [2.337, 5.172, 11.737], [0.201, 0.11, 6.611], [8.832, 9.258, 11.59], [5.76, 4.182, 12.038], [9.643, 2.522, 13.169], [7.057, 1.845, 12.652], [5.051, 8.8, 13.333], [1.792, 2.91, 7.949], [9.182, 0.542, 6.3], [5.262, 5.558, 11.345], [7.682, 2.362, 9.638], [9.522, 5.233, 7.71], [6.191, 2.278, 10.278], [1.776, 2.236, 10.68], [10.381, 8.952, 9.046], [7.81, 1.194, 6.796], [5.103, 0.162, 6.833], [3.623, 8.076, 7.379], [10.504, 3.749, 9.612], [8.783, 1.92, 10.714], [5.194, 0.178, 8.441], [0.514, 9.245, 5.776], [6.644, 5.122, 7.384], [0.252, 3.848, 5.884], [9.777, 5.136, 6.123], [4.581, 9.428, 14.718], [2.201, 4.243, 13.084], [8.309, 4.967, 5.401], [1.882, 2.071, 18.509], [6.249, 8.479, 21.588], [6.25, 5.76, 21.403], [2.752, 7.015, 22.985], [2.751, 5.761, 21.403], [5.874, 4.347, 17.901], [9.819, 6.165, 19.331], [6.247, 1.759, 22.977], [9.964, 7.877, 18.167], [4.497, 0.466, 23.341], [3.544, 10.215, 17.558], [7.998, 9.597, 21.874], [0.999, 4.352, 21.891], [2.746, 3.234, 21.595], [4.71, 8.461, 18.04], [7.996, 2.906, 23.411], [9.746, 1.759, 22.979], [9.749, 3.238, 21.598], [4.119, 2.664, 16.637], [10.946, 3.435, 14.36], [8.402, 7.341, 16.098], [7.998, 8.161, 23.407], [2.742, 0.511, 21.39], [9.753, 5.766, 21.41], [9.746, 0.512, 21.39], [2.751, 8.481, 21.587], [0.903, 4.682, 19.646], [0.997, 2.906, 23.412], [6.247, 0.508, 21.389], [6.359, 9.6, 17.802], [4.499, 4.349, 21.884], [2.93, 0.654, 19.226], [9.803, 2.582, 18.461], [6.197, 5.852, 19.326], [4.5, 8.163, 23.406], [2.725, 6.04, 19.359], [8.01, 3.4, 17.95], [0.993, 3.611, 17.632], [7.88, 7.092, 19.239], [6.036, 6.897, 17.451], [6.25, 7.013, 22.986], [4.603, 1.891, 19.169], [4.471, 4.559, 19.856], [4.596, 9.788, 19.767], [7.996, 0.465, 23.346], [4.502, 5.718, 23.358], [7.734, 1.906, 19.435], [1.805, 4.15, 15.817], [4.522, 7.086, 19.518], [4.5, 9.598, 21.87], [7.974, 4.599, 19.63], [9.794, 5.074, 17.53], [8.0, 5.718, 23.364], [2.588, 7.832, 17.81], [9.75, 8.484, 21.596], [0.997, 10.018, 19.618], [9.494, 0.762, 19.281], [6.249, 3.233, 21.592], [1.007, 5.719, 23.367], [2.746, 1.759, 22.978], [4.309, 8.375, 15.935], [6.255, 0.608, 19.192], [8.104, 8.438, 17.667], [8.032, 9.887, 19.742], [1.001, 9.6, 21.872], [0.994, 0.464, 23.347], [9.752, 7.016, 22.992], [3.549, 3.816, 14.802], [7.999, 4.352, 21.889], [1.067, 9.695, 16.944], [4.497, 2.907, 23.407], [1.004, 8.162, 23.406], [9.97, 5.062, 14.683], [10.556, 2.246, 16.083], [10.441, 0.427, 16.225], [1.02, 8.581, 18.487], [4.666, 5.31, 15.353], [1.096, 7.21, 19.743], [2.219, 2.056, 14.341], [2.191, 0.224, 12.279], [10.758, -0.037, 14.568], [6.752, 1.863, 17.089], [7.612, 4.681, 16.224], [9.033, 5.719, 15.944], [2.64, 9.158, 16.434], [2.874, 4.589, 18.008], [5.465, 0.165, 15.212], [9.172, 10.44, 17.416], [5.501, 1.82, 15.84], [1.757, 0.454, 13.925], [2.93, 9.823, 14.732], [4.291, 3.482, 18.314], [6.011, 5.426, 16.397]]}, "run_times": ["melt and quench of 2 cells with the learned potential PET-MAD, 64 runs (165 atoms): 2,256 to 6,742 s each on 4 vCPUs (AMD EPYC, Intel Xeon).", "r²SCAN relaxation, 128 runs (165 atoms): 96 to 715 s each on 16 vCPUs (AMD EPYC, Intel Xeon).", "HSE06 single point, 4 runs (165 atoms): 383 to 537 s each on 16 vCPUs (AMD EPYC)."]}